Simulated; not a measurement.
{"formula": "TaV2W3Mo6", "space_group": "Cmmm", "property": "plasma frequency and Fermi velocity", "method": {"name": "r²SCAN", "program": "The DFT code and BoltzTraP2 26.3.1", "known_error": "In our tests on 28 metals, its plasma frequencies missed the measured ones by 13% in the median and were mostly too high, most of all in the magnets Fe and FeSn, at 1.7 and 2.6 times the measured."}, "notes": ["BoltzTraP2 interpolated the bands from 9864 irreducible k-points. The sums over the Fermi surface are at 300 K, without spin–orbit coupling. The plasma frequency is Drude's, unscreened. All electrons are taken to have one mean free path λ, which isn't calculated. Correlations that make electrons heavier are left out."], "structure": {"cell": {"a": 4.462, "b": 9.416, "c": 8.845}, "sites": [["Ta", "2a", 0, 0, 0], ["V", "4i", 0, 0.33, 0], ["W", "2d", 0, 0, 0.5], ["W", "4j", 0, 0.3336, 0.5], ["Mo", "4l", 0, 0.5, 0.2463], ["Mo", "8n", 0, 0.1682, 0.2484]], "relaxed_in": "r²SCAN", "starting_structure": "a calculated one from the Alexandria database"}, "values": {"plasma_frequency_eV": 6.33, "rms_fermi_velocity_1e5_m_per_s": 7.54, "resistivity_times_mean_free_path_1e-16_ohm_m2": 10.0, "lowest_plasma_frequency_eV": 5.96, "highest_plasma_frequency_eV": 6.56, "resistivity_times_mean_free_path_along_best_axis_1e-16_ohm_m2": 9.11, "resistivity_times_mean_free_path_along_worst_axis_1e-16_ohm_m2": 11.8}, "ground_state": {"method": "r²SCAN", "program": "dft", "energy_above_hull_meV_per_atom": 54, "magnetic_order": "none"}, "notes_on_the_results": {"notes": ["The plasma frequency is 6.56 eV along a, 6.46 along b and 5.96 along c, with a root mean square of 6.33. On their own k-mesh, these sums have 0.42 states per eV and atom at the Fermi level.", "The resistivity times λ is 9.11 × 10⁻¹⁶ Ω m² along a, 9.55 along b and 11.8 along c, with a harmonic mean of 10.0."]}, "run_times": {"this_property": ["r²SCAN single point with band energies, 23 runs (12 atoms, 320 k-points): from 14 s (bands at 88 k-points) to 45 s (bands at 1,096 k-points) on 16 vCPUs (AMD EPYC), summing to 12 min.", "BoltzTraP2, band interpolation and Boltzmann transport, 4 runs (12 atoms): from 7 s (9 bands, 88 irreducible k-points) to 19 s (10 bands, 1,328 irreducible k-points) on 4 vCPUs (AMD EPYC), summing to 47 s.", "BoltzTraP2, band interpolation and Boltzmann transport, 2 runs (12 atoms, 10 bands): 57 s (3,645 irreducible k-points) and 8.0 min (9,864 irreducible k-points) on 32 vCPUs (AMD EPYC).", "Together these used 8.0 vCPU-hours."]}}